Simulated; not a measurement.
{"formula": "MnSiO3", "space_group": "Pbcn", "property": "refractive index and optical absorption", "method": {"name": "r²SCAN+U by independent particles, moved to HSE06's gap, without excitons, local fields, phonons or spin–orbit coupling", "program": "dft", "known_error": "We have no test on magnets, and in our tests on 54 other crystals with direct gaps over 1.2 eV, it missed the refractive index measured below the gap by 3% on average."}, "notes": ["In a magnet one shift for all transitions is crude, and those within an ion's own shell, which colour many such crystals, are missing.", "The onsets share the error of HSE06's gap. We have no test on such salts of divalent manganese, and in our tests on ten ionic halides without moments, to which it gave 4 to 6 eV, HSE06 was 1.1 to 2.6 eV narrower than the measured band gap.", "The remaining notes are on the crystal's structure and ground state.", "In our tests on oxides of divalent Mn or Ni, the gap in r²SCAN with a U was mostly too narrow, by up to 1.8 eV.", "r²SCAN+U can choose the wrong magnetic order, or give one to a crystal that really has none."], "caution": "The crystal's structure or ground state is in some doubt; see the notes after the results.", "values": {"refractive_index_at_long_wavelengths": 1.71, "electronic_permittivity": 2.92, "refractive_index_at_589_nm": 1.73, "birefringence_at_long_wavelengths": 0.003, "birefringence_at_589_nm": 0.003, "abbe_number": 56, "onset_of_direct_absorption_at_1_per_μm_eV": 5.28, "onset_above_band_gap_eV": 1.09, "onset_of_direct_absorption_at_10_per_μm_eV": 7.06, "direct_absorption_at_589_nm_per_μm": 0, "efficiency_of_an_ideal_solar_cell_0.5_μm_thick_by_direct_absorption_percent": 0.0}, "measured": ["Measured on MnSiO3 (rhodonite, P-1): refractive index 1.733 (at 589 nm).", "Measured on MnSiO3 (rhodonite, P-1): refractive index 1.73 (at 589 nm, anisotropic crystal).", "Measured on MnSiO3 (rhodonite, P-1): size of the birefringence 0.011 (single crystal, at 589 nm).", "Measured on MnSiO3 (rhodonite, P-1): size of the birefringence 0.014 (at 589 nm)."], "structure": {"cell": {"a": 9.442, "b": 9.155, "c": 5.395}, "sites": [["Mn", "4c", 0, 0.1007, 0.25], ["Mn", "4c", 0, 0.7361, 0.25], ["Si", "8d", 0.2057, 0.4127, 0.0856], ["O", "8d", 0.123, 0.0914, 0.587], ["O", "8d", 0.1271, 0.258, 0.0656], ["O", "8d", 0.1504, 0.4969, 0.8308]], "relaxed_in": "r²SCAN+U (U = 1.7 eV on Mn)", "starting_structure": "a calculated one from the Alexandria database"}, "ground_state": {"method": "r²SCAN+U", "program": "dft", "energy_above_hull_meV_per_atom": 6, "magnetic_order": "antiferromagnetic"}, "notes_on_the_results": {"notes": ["Every transition is moved up by 1.02 eV, which makes the least direct gap 4.23 eV, as in HSE06. The band gap in HSE06 is 4.18 eV, and without phonons nothing is absorbed between the two.", "The transition across r²SCAN+U's least direct gap, at Γ, is forbidden or nearly so: its Kane energy 2|p|²/m is under 0.01 eV. The first transition at that point whose mean Kane energy is 1 eV or more lies 2.08 eV higher.", "Direct absorption that is under 1 per μm, but can still matter in a thick piece, begins at the least direct gap of 4.23 eV.", "Some polarisation reaches 1 per μm at 5.23 eV, and at 5.41 eV all of them do, a spread of 0.17 eV. By axis, it is first reached at 5.23 eV along a, 5.24 eV along b and 5.41 eV along c.", "Up to 11 eV, the mean ε₂, smoothed, has a peak of 2.8 at 9.9 eV.", "The remaining notes are on the crystal's structure and ground state.", "The crystal lies 6 meV per atom above another structure of this formula, a measured one (COD 1544673) in space group P-1."]}, "run_times": {"this_property": ["HSE06 single point with band energies (40 atoms, 12 k-points, bands at 5 k-points, spin-polarised): 2.2 min on 16 vCPUs (AMD EPYC).", "r²SCAN+U single point with independent-particle optics, 2 runs (40 atoms, 90 k-points, spin-polarised): 2.2 min (1 k-point for the optics, 99 empty bands) and 39 min (147 empty bands) on 16 vCPUs (AMD EPYC).", "Together these used 11 vCPU-hours."]}}